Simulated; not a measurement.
{"material": "amorphous SiO₂/largely crystalline HfO₂ with an oxide layer of 50% P and 50% W", "family": "dipole layers between amorphous silica and largely crystalline hafnia", "design": {"dopant": "W", "codopant": "P", "share": 50}, "added_cations_1e14_per_cm2": {"P": 3.63, "W": 3.63}, "method": "Learned potentials made this structure. NEP89 quenched the two films, and PET-MAD relaxed them, and then, with every mass set to 25 u, melted the middle of the stack at 5000 K, held it at 3200 K for 4.5 ps, cooled it to 1400 K in 9 ps and then to 100 K, and relaxed it. r²SCAN at 500 eV (PAW, Γ point, dipole correction) then relaxed it for up to 12 steps, towards 0.12 eV/Å. Atoms tagged 0 stayed where the potentials put them, and those tagged 2 moved as one body. The undoped stacks' and crystalline oxides' values were calculated beforehand in the DFT code, with the same PAW files. A threshold shift is the vacuum step of a blank, which is the same stack with a layer of HfO₂, less this stack's. In trials with P alone, no chain of bonds joined the silica to the hafnia in 3 of 16 cells. The shift of such a cell is that of two separate faces with the oxide between them, and not of a bonded gate stack.", "check_against_measurements": "This method missed its check: for six elements, differences between mean shifts were 0.32 V off, where 0.25 was allowed and predicting no change gives 0.44. That supports a large change's direction, and not its size. The other quantities are unchecked. No measured shift was compared for P. No measured shift was compared for W.", "limits": "There is no silicon channel, gate metal or fixed charge, and the layer was put at the interface by hand. The potentials have no explicit long-range electrostatics. PET-MAD's energies favour large dipoles more than r²SCAN's do, so it probably exaggerates differences between layers. The slab's free faces can set its gap. The melt's height is fixed by an assumed volume for each oxide, which the added thickness mostly repeats.", "note": "This is one small glass. Its step scatters from glass to glass by 0.6 to 1.2 V, depending on the layer, so only the mean of many is a prediction. A state's shares are as the DFT code divides it among the atoms, and another division would give other shares.", "zero_of_the_shifts": "The blank only adds HfO₂ to HfO₂, which should shift nothing, yet its vacuum step lies 0.26 ± 0.05 V from that of the stack with no layer, for an unknown cause. So the zero of these shifts is unsure by about that much, and those from the blank were mostly more negative than the measured ones.", "threshold_shift_of_all_cells_V": {"mean": -0.335, "standard_error": 0.097, "cells": 124, "mean_from_the_stack_with_no_layer": -0.058}, "r2SCAN": {"vacuum_step_hafnia_less_silica_eV": 1.113, "slab_gap_eV": 2.275, "highest_filled_state_shares": {"O": 0.96, "Si": 0.0, "Hf": 0.04, "W": 0.0, "P": 0.0}, "lowest_empty_state_shares": {"O": 0.39, "Si": 0.0, "Hf": 0.03, "W": 0.58, "P": 0.01}, "threshold_shift_V": -2.74, "largest_force_left_eV_per_angstrom": 0.073, "dopants": {"P": {"effective_coordination_number": 3.81, "oxygen_bond_angstrom": 1.529, "share_of_its_oxygens_on_Si": 0.19, "share_of_its_oxygens_on_Hf": 0.62}, "W": {"effective_coordination_number": 4.34, "oxygen_bond_angstrom": 1.822, "share_of_its_oxygens_on_Si": 0.0, "share_of_its_oxygens_on_Hf": 0.72}}, "Si_O_Si_bridges": 47, "oxygens_on_one_Si": 3, "O_O_bonds": 0}, "structure_from_the_learned_potentials": {"cell_angstrom": [10.5, 10.5, 31.0], "elements": "O O O Si O Si Si Si O O O O O O Si O Si Si O O O O O O Si O Si O O Si Si Si O Si O O O Si Si O O O O O O O O Si O O O Si O Si O O O O O O Si O Si O Si O Si O Si O Si O O O O O O O Hf O O O O O O Hf Hf Hf O Hf O Hf O O Hf O O O O O O O O O O Hf O O Hf O O O O Hf O Hf Hf O O O O Hf O Hf O O Hf O O O Hf Hf O O Hf Hf Hf Hf O Hf Hf O O Hf O O O O W O O P P O O W O O W O O O O P O O O O O O O W P O", "tags": "101000111111111001111000110001010101111100111011101011100000001001110000112112112122122211111222121211211222112211112222212112211111212222212221111111111111111111111111111111", "positions_angstrom": [[4.864, 8.354, 11.322], [4.009, 0.845, 5.992], [1.408, 4.35, 12.929], [4.506, 9.771, 6.107], [3.148, 3.468, 6.459], [2.521, 4.906, 7.056], [3.314, 5.299, 10.034], [8.951, 2.97, 9.484], [4.608, 0.3, 12.509], [1.362, 6.974, 12.829], [9.036, 2.489, 12.868], [10.158, 2.534, 10.48], [2.507, 6.629, 10.479], [8.944, 8.019, 12.459], [4.848, 1.981, 12.207], [4.399, 2.02, 8.352], [7.486, 9.611, 6.298], [4.713, 0.999, 9.559], [3.633, 2.814, 12.81], [3.477, 0.104, 10.187], [7.261, 10.046, 12.284], [7.993, 0.663, 6.157], [10.472, 0.589, 6.542], [8.596, 8.468, 5.884], [3.88, 9.642, 11.444], [7.031, 6.872, 11.414], [9.773, 7.464, 6.44], [3.448, 8.718, 5.396], [9.188, 4.302, 8.569], [2.228, 3.27, 12.111], [3.411, 1.947, 7.055], [8.166, 6.474, 12.622], [0.634, 7.739, 5.55], [0.562, 5.665, 13.298], [2.069, 1.305, 7.713], [1.301, 1.91, 12.207], [9.793, 0.118, 11.902], [8.625, 9.399, 11.707], [1.7, 7.667, 11.425], [7.738, 3.135, 10.583], [2.666, 6.396, 6.348], [0.243, 10.16, 8.937], [8.684, 9.083, 10.088], [2.645, 3.946, 10.681], [2.488, 9.012, 11.916], [9.349, 5.873, 6.367], [5.864, 10.336, 9.637], [10.259, 1.641, 11.815], [0.463, 8.054, 10.501], [8.902, 1.745, 8.435], [5.054, 2.143, 10.649], [9.834, 4.478, 7.081], [4.796, 5.613, 10.666], [7.547, 3.352, 12.19], [9.626, 5.641, 12.599], [1.863, 9.152, 7.236], [10.144, 7.732, 8.017], [6.03, 9.548, 5.526], [9.42, 3.087, 6.276], [0.948, 4.583, 7.23], [9.185, 1.55, 6.835], [3.348, 5.159, 8.413], [5.623, 7.021, 10.67], [7.209, 9.273, 7.861], [2.166, 7.961, 6.122], [6.326, 2.366, 12.812], [10.089, 8.728, 9.334], [7.388, 4.829, 12.666], [1.078, 0.036, 7.597], [4.611, 9.432, 7.705], [5.838, 8.989, 8.659], [5.655, 7.423, 9.048], [0.828, 8.968, 19.708], [0.774, 2.546, 19.578], [1.618, 4.245, 25.552], [10.235, 0.425, 18.202], [3.265, 4.452, 21.998], [4.057, 0.736, 25.602], [9.437, 7.794, 20.448], [8.986, 2.196, 20.986], [1.653, 2.499, 23.595], [8.751, 9.759, 20.498], [1.617, 0.745, 25.548], [6.87, 7.74, 25.553], [0.653, 0.311, 21.78], [5.495, 4.24, 24.079], [0.246, 4.242, 24.076], [8.163, 5.988, 25.176], [5.834, 4.244, 21.978], [7.066, 2.761, 21.513], [1.77, 4.999, 19.82], [9.96, 4.063, 20.206], [1.048, 4.097, 16.914], [4.06, 4.238, 25.603], [5.494, 0.738, 24.08], [9.308, 0.741, 25.604], [2.74, 7.775, 18.544], [1.655, 9.49, 23.594], [0.333, 7.719, 21.918], [9.31, 4.24, 25.602], [2.783, 7.214, 21.4], [5.014, 6.035, 20.018], [9.626, 2.493, 23.786], [3.318, 10.206, 20.706], [5.177, 7.047, 17.428], [8.161, 9.488, 25.178], [9.631, 9.493, 23.789], [4.378, 2.488, 23.789], [6.906, 9.319, 21.424], [3.733, 2.402, 19.547], [6.905, 5.991, 23.593], [9.629, 5.991, 23.783], [8.148, 7.601, 21.913], [9.55, 0.078, 16.487], [5.634, 7.8, 21.99], [6.259, 0.037, 13.951], [8.16, 2.49, 25.179], [4.38, 9.487, 23.786], [6.906, 9.485, 23.595], [6.869, 4.242, 25.549], [1.619, 7.739, 25.546], [4.767, 0.658, 19.848], [1.656, 5.987, 23.59], [8.093, 6.174, 18.03], [8.916, 3.269, 18.482], [4.38, 5.988, 23.786], [0.244, 0.744, 24.079], [6.004, 0.864, 21.737], [0.389, 4.553, 21.946], [6.572, 2.25, 19.45], [1.92, 9.164, 21.531], [10.153, 0.812, 20.173], [9.311, 7.738, 25.599], [8.074, 4.533, 20.963], [0.247, 7.739, 24.074], [5.498, 7.738, 24.079], [2.911, 5.987, 25.175], [2.91, 2.49, 25.177], [4.06, 7.737, 25.603], [6.672, 6.118, 21.401], [2.911, 9.487, 25.177], [6.903, 2.489, 23.596], [6.867, 0.739, 25.549], [2.399, 3.256, 18.487], [5.644, 2.561, 16.825], [4.844, 0.843, 15.26], [7.453, 7.074, 19.658], [3.162, 2.15, 16.786], [2.054, 5.542, 21.572], [7.972, 1.208, 17.101], [6.909, 4.587, 17.723], [4.533, 1.476, 16.66], [7.687, 7.975, 15.233], [8.864, 8.962, 15.321], [1.042, 9.412, 16.614], [7.304, 2.777, 17.878], [7.459, 7.416, 16.6], [7.854, 1.007, 14.557], [4.077, 6.44, 18.562], [3.545, 4.892, 17.86], [0.603, 5.628, 14.906], [8.391, 3.43, 15.159], [1.167, 6.598, 17.041], [8.857, 2.18, 14.563], [10.142, 1.506, 15.064], [7.779, 6.796, 14.237], [9.744, 5.93, 19.43], [9.458, 5.501, 16.683], [5.965, 9.588, 19.775], [6.434, 8.8, 14.807], [4.7, 0.43, 17.76], [0.974, 8.265, 17.934], [0.425, 5.36, 16.422], [9.674, 8.044, 18.062]]}, "structure_after_r2SCAN": {"cell_angstrom": [10.5, 10.5, 31.0], "elements": "O O O Si O Si Si Si O O O O O O Si O Si Si O O O O O O Si O Si O O Si Si Si O Si O O O Si Si O O O O O O O O Si O O O Si O Si O O O O O O Si O Si O Si O Si O Si O Si O O O O O O O Hf O O O O O O Hf Hf Hf O Hf O Hf O O Hf O O O O O O O O O O Hf O O Hf O O O O Hf O Hf Hf O O O O Hf O Hf O O Hf O O O Hf Hf O O Hf Hf Hf Hf O Hf Hf O O Hf O O O O W O O P P O O W O O W O O O O P O O O O O O O W P O", "tags": "101000111111111001111000110001010101111100111011101011100000001001110000112112112122122211111222121211211222112211112222212112211111212222212221111111111111111111111111111111", "positions_angstrom": [[4.873, 8.311, 11.31], [4.009, 0.845, 5.992], [1.469, 4.349, 12.71], [4.506, 9.771, 6.107], [3.148, 3.468, 6.459], [2.521, 4.906, 7.056], [3.333, 5.227, 10.043], [8.96, 2.966, 9.492], [4.631, 0.236, 12.505], [1.315, 6.959, 12.881], [9.068, 2.44, 12.836], [10.179, 2.518, 10.46], [2.476, 6.495, 10.564], [8.968, 7.96, 12.424], [4.891, 1.914, 12.236], [4.399, 2.02, 8.352], [7.486, 9.611, 6.298], [4.71, 0.991, 9.568], [3.651, 2.742, 12.797], [3.485, 0.074, 10.189], [7.222, 9.925, 12.191], [7.993, 0.663, 6.157], [10.472, 0.589, 6.542], [8.596, 8.468, 5.884], [3.891, 9.601, 11.448], [7.045, 6.819, 11.4], [9.773, 7.464, 6.44], [3.448, 8.718, 5.396], [9.188, 4.302, 8.569], [2.274, 3.181, 12.034], [3.411, 1.947, 7.055], [8.205, 6.399, 12.592], [0.634, 7.739, 5.55], [0.579, 5.572, 13.243], [2.069, 1.305, 7.713], [1.32, 1.842, 12.157], [9.771, 0.083, 11.861], [8.625, 9.337, 11.68], [1.703, 7.604, 11.466], [7.751, 3.102, 10.584], [2.666, 6.396, 6.348], [0.243, 10.16, 8.937], [8.701, 9.021, 10.061], [2.743, 3.799, 10.586], [2.515, 8.946, 11.92], [9.349, 5.873, 6.367], [5.868, 10.336, 9.619], [10.264, 1.601, 11.788], [0.528, 8.038, 10.474], [8.902, 1.745, 8.435], [5.076, 2.1, 10.672], [9.834, 4.478, 7.081], [4.818, 5.576, 10.633], [7.581, 3.296, 12.204], [9.663, 5.566, 12.491], [1.863, 9.152, 7.236], [10.144, 7.732, 8.017], [6.03, 9.548, 5.526], [9.42, 3.087, 6.276], [0.948, 4.583, 7.23], [9.185, 1.55, 6.835], [3.348, 5.159, 8.413], [5.641, 6.985, 10.664], [7.209, 9.273, 7.861], [2.166, 7.961, 6.122], [6.364, 2.313, 12.817], [10.12, 8.712, 9.342], [7.414, 4.78, 12.652], [1.078, 0.036, 7.597], [4.611, 9.432, 7.705], [5.838, 8.989, 8.659], [5.655, 7.423, 9.048], [1.065, 8.725, 19.644], [0.976, 2.205, 19.529], [1.875, 3.869, 25.509], [10.321, 0.148, 18.176], [3.497, 4.121, 21.922], [4.314, 0.36, 25.559], [9.674, 7.438, 20.451], [9.206, 1.842, 20.95], [1.91, 2.122, 23.552], [8.991, 9.399, 20.493], [1.874, 0.369, 25.505], [7.127, 7.363, 25.51], [0.898, -0.04, 21.756], [5.752, 3.863, 24.036], [0.503, 3.866, 24.033], [8.42, 5.612, 25.133], [6.06, 3.871, 21.929], [7.292, 2.392, 21.485], [1.979, 4.687, 19.773], [10.172, 3.724, 20.189], [1.252, 3.833, 16.824], [4.317, 3.862, 25.56], [5.751, 0.361, 24.037], [9.564, 0.365, 25.561], [2.921, 7.432, 18.471], [1.912, 9.114, 23.551], [0.625, 7.322, 21.85], [9.567, 3.864, 25.559], [3.058, 6.878, 21.328], [5.261, 5.669, 19.943], [9.883, 2.117, 23.743], [3.562, 9.846, 20.651], [5.362, 6.704, 17.362], [8.418, 9.112, 25.135], [9.888, 9.117, 23.746], [4.635, 2.112, 23.746], [7.127, 8.955, 21.364], [3.936, 2.068, 19.483], [7.162, 5.614, 23.55], [9.886, 5.614, 23.74], [8.408, 7.218, 21.894], [9.765, -0.1, 16.432], [5.884, 7.433, 21.934], [6.313, -0.149, 13.943], [8.417, 2.114, 25.136], [4.636, 9.111, 23.743], [7.163, 9.108, 23.552], [7.126, 3.866, 25.506], [1.876, 7.362, 25.503], [4.996, 0.323, 19.809], [1.913, 5.61, 23.547], [8.289, 5.927, 18.013], [9.107, 2.914, 18.444], [4.637, 5.612, 23.743], [0.501, 0.367, 24.036], [6.227, 0.499, 21.682], [0.628, 4.193, 21.898], [6.782, 1.928, 19.402], [2.169, 8.823, 21.498], [10.375, 0.463, 20.169], [9.568, 7.362, 25.556], [8.294, 4.172, 20.93], [0.503, 7.363, 24.031], [5.755, 7.361, 24.036], [3.168, 5.611, 25.132], [3.166, 2.113, 25.134], [4.316, 7.361, 25.56], [6.899, 5.74, 21.369], [3.168, 9.11, 25.134], [7.16, 2.112, 23.553], [7.124, 0.362, 25.506], [2.595, 2.949, 18.476], [5.767, 2.296, 16.839], [4.954, 0.642, 15.219], [7.661, 6.779, 19.649], [3.283, 1.84, 16.769], [2.288, 5.225, 21.533], [8.131, 0.981, 16.929], [7.11, 4.318, 17.72], [4.672, 1.212, 16.664], [7.84, 7.82, 15.255], [9.033, 8.786, 15.309], [1.22, 9.176, 16.612], [7.484, 2.515, 17.836], [7.649, 7.222, 16.604], [7.958, 0.797, 14.385], [4.285, 6.099, 18.519], [3.748, 4.565, 17.801], [0.632, 5.304, 14.816], [8.313, 3.222, 15.144], [1.341, 6.349, 16.874], [8.879, 2.013, 14.554], [10.213, 1.42, 14.994], [7.909, 6.669, 14.225], [9.932, 5.58, 19.404], [9.626, 5.186, 16.679], [6.211, 9.279, 19.698], [6.588, 8.654, 14.836], [4.87, 0.113, 17.697], [1.177, 7.975, 17.898], [0.589, 5.083, 16.363], [9.895, 7.687, 18.05]]}, "run_times": ["melt and quench of 2 cells with the learned potential PET-MAD, 64 runs (174 atoms): 2,220 to 6,675 s each on 4 vCPUs (AMD EPYC, Intel Xeon).", "r²SCAN relaxation, 128 runs (174 atoms): 137 to 687 s each on 16 vCPUs (AMD EPYC, Intel Xeon).", "HSE06 single point, 4 runs (174 atoms): 412 to 804 s each on 16 vCPUs (AMD EPYC, Intel Xeon)."]}